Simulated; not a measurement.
{"formula": "NpHBr2", "space_group": "P6_3/mmc", "property": "effective masses", "method": {"name": "r²SCAN+rVV10 without spin–orbit coupling or phonons, as the bare bands' conductivity masses, averaged over each edge's carriers at 300 K", "program": "The DFT code and BoltzTraP2 26.3.1"}, "notes": ["A carrier's mass is the harmonic mean over directions.", "The distance to the next band is the least at one k-point, among the states within 0.1 eV of the edge.", "The masses are averaged over magnetic domains.", "The moments are held in their order, which a real crystal may have lost at 300 K. Another order, even of nearly the same energy, can halve or double a heavy mass.", "Values are capped at 50 mₑ. A heavier mass is only rough, and the interpolation's noise can make it far too light.", "In reality an actinide's 5f bands are much changed by spin–orbit coupling and by correlation, which are left out, so the figures for any edge that is made of them are only a rough guide.", "The remaining notes are on the crystal's structure and ground state.", "A partly filled 5f shell has several states in r²SCAN, and a calculation can end in one that is up to 0.1 eV per atom above the lowest, with another gap and another ranking of the magnetic orders.", "The ground state's moments on neptunium are the spins alone, without the orbital moments that spin–orbit coupling brings. The real moments on neptunium, and their order, may be quite different, or they may vanish.", "r²SCAN puts the filled 5f levels of neptunium too high and the empty ones too low, so the real gap may be much wider than r²SCAN's, as it was by 1.5 to 2 eV in our tests of three dioxides.", "With spin–orbit coupling a gap in r²SCAN+rVV10 is usually too narrow, so it needn't be nearer the real one than the gap without.", "r²SCAN+rVV10 can choose the wrong magnetic order, or give one to a crystal that really has none."], "caution": "Some of these results are doubtful; see the notes after them.", "structure": {"cell": {"a": 3.961, "c": 13.968}, "sites": [["Np", "2b", 0, 0, 0.25], ["H", "2c", "1/3", "2/3", 0.25], ["Br", "4f", "1/3", "2/3", 0.6109]], "relaxed_in": "r²SCAN+rVV10", "starting_structure": "a calculated one from the Open Quantum Materials Database"}, "values": {"electron_mass_mₑ": 25, "electron_masses_by_direction_mₑ": {"in the ab plane": 18, "along c": "over 50"}, "electron_density_of_states_mass_mₑ": 16, "effective_density_of_conduction_states_at_300_K_per_cm3": 1.6e+21, "distance_to_the_next_conduction_band_of_its_spin_eV": 0.0, "hole_mass_mₑ": 16, "hole_masses_by_direction_mₑ": {"in the ab plane": 11, "along c": "over 50"}, "hole_density_of_states_mass_mₑ": 21, "effective_density_of_valence_states_at_300_K_per_cm3": 2.5e+21, "distance_to_the_next_valence_band_of_its_spin_eV": 0.0}, "ground_state": {"method": "r²SCAN+rVV10", "program": "dft", "energy_above_hull_meV_per_atom": 6, "magnetic_order": "antiferromagnetic"}, "notes_on_the_results": {"notes": ["Electrons: 18.2 mₑ in the ab plane and 100 along c, with a harmonic mean of 25.1. Their density-of-states mass, with all bands and valleys, is 16.1 mₑ. At the edge's own wavevector, the next band of its spin lies 0.02 eV higher. Among the states within 0.1 eV of the edge, that vertical distance falls to zero.", "Holes: 10.8 mₑ in the ab plane and 260 along c, with a harmonic mean of 15.9. Their density-of-states mass, with all bands and valleys, is 21.5 mₑ. At the edge's own wavevector, the next band of its spin lies 0.01 eV lower. Among the states within 0.1 eV of the edge, that vertical distance falls to zero.", "HSE06 puts a band edge in another valley, so the masses may differ from these.", "The gap of these bands, 1.40 eV, is well under HSE06's, 3.27, so their edges may be other states than the real ones, or have other shapes.", "The magnetic cell is twice as large as the crystal's primitive cell. That folds the bands, so the next band can be the same one, brought from another wavevector.", "The remaining notes are on the crystal's structure and ground state.", "In its magnetic order, a distortion shifts atoms by up to 0.01 Å, which is averaged out in the structure that is given."], "on_the_method": {"known_error": "We have no test on magnets or on bands as narrow as its electrons' and holes', whose masses depend strongly on the functional, and whose real carriers often hop as small polarons."}}, "run_times": {"this_property": ["r²SCAN+rVV10 single point with band energies, 5 runs (16 atoms, 96 k-points, spin-polarised): from 34 s (bands at 1 k-point) to 2.0 min (bands at 320 k-points) on 16 vCPUs, summing to 5.3 min.", "BoltzTraP2, band interpolation and Boltzmann transport (16 atoms, 24 bands, 160 irreducible k-points): 6 s on 4 vCPUs (AMD EPYC).", "Together these used 86 vCPU-minutes."]}}